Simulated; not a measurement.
{"formula": "EuZn2P2", "space_group": "P-3m1", "property": "relaxed structure and ground state", "method": {"name": "revPBE", "program": "dft", "in_general": "The crystal is relaxed with density functional theory in a plane-wave PAW code, using revPBE, a GGA functional, with spin. DFT starts from a learned potential's guess (PET-MAD or PET-OMat) where that lies near the starting structure, and from the starting structure too where the guess goes far. A few collinear magnetic orders are tried wherever a moment survives, and the relaxation keeps the starting symmetry unless such an order lowers it. All this is at 0 K, for perfectly ordered crystals, without zero-point energy, spin–orbit coupling, a Hubbard U or long-range dispersion forces."}, "notes": ["Eu's 4f electrons are in the valence. Functionals often place such levels poorly, and we haven't tested revPBE on them."], "values": {"volume_Å3_per_atom": 20.41, "density_g_per_cm3": 5.61, "formation_energy_eV_per_atom": -0.725, "band_gap_eV": 0.0, "magnetic_order": "ferromagnetic", "net_spin_moment_μB_per_formula_unit": 7.0, "largest_atomic_spin_moment_μB": 6.75}, "structure": {"cell": {"a": 4.121, "c": 6.938}, "sites": [["Eu", "1a", 0, 0, 0], ["Zn", "2d", "1/3", "2/3", 0.3654], ["P", "2d", "1/3", "2/3", 0.7327]], "relaxed_in": "revPBE", "starting_structure": "a calculated one from the Materials Project", "before_relaxation": {"space_group": "P-3m1", "cell": {"a": 4.064, "c": 6.911}, "sites": [["Eu", "1a", 0, 0, 0], ["Zn", "2d", "1/3", "2/3", 0.3659], ["P", "2d", "1/3", "2/3", 0.7298]]}}, "notes_on_the_results": {"notes": ["Relaxed EuZn₂P₂: space group P-3m1, 5 atoms in the primitive cell, 20.41 Å³ per atom, 5.61 g/cm³", "Neighbours: Eu has 6 P at 3.02 Å and 6 Zn at 3.48 Å [EuP₆ octahedron, angles 86 to 94°]. Zn has 4 P (3 at 2.47 and 1 at 2.55 Å), 3 Zn at 3.02 Å and 3 Eu at 3.48 Å [ZnP₄ tetrahedron, angles 106 to 113°]. P has 4 Zn (3 at 2.47 and 1 at 2.55 Å) and 3 Eu at 3.02 Å.", "Formation energy: −0.725 eV per atom, from bcc Eu (space group Im-3m, antiferromagnetic in revPBE), hcp Zn (space group P6_3/mmc) and black P (space group Cmce; measured enthalpies usually start from red P or else from white P, which lies higher).", "Magnetism: ferromagnetic, with a net moment of 7.00 μB per formula unit (μ₀M = 0.799 T). The moments within atomic spheres, whose radii are about 0.4 of each atom's shortest bond and so grow with it, are Eu 6.75 μB.", "This is the lowest state found from seven collinear starts. On the structure relaxed from parallel spins, rougher runs with fewer k-points give the states these energies in meV per Eu, by the share of Eu–Eu pairs that are opposed: parallel, 0; none at 4.12 Å, all at 6.94 Å and none at 7.14 Å, +4.9; 1/3 at 4.12 Å, none at 6.94 Å and 2/3 at 7.14 Å, +17.9; 2/3 at 4.12 Å, none at 6.94 Å and 2/3 at 7.14 Å, +25. With the full k-points, and relaxed only where that promised a gain, the best other state lies 4.0 meV per Eu higher. The list leaves out further states, from +25 up.", "Band gap (revPBE): none, as the valence and conduction bands overlap, by at least 0.34 eV. The density of states at the Fermi level, averaged over about 0.1 eV, is 0.19 per eV per atom. Its spin polarisation is 97%, in favour of the majority spin. It is a half-metal: the minority spin has a gap of 0.92 eV, with the Fermi level 0.87 eV above the gap's lower edge."]}, "run_times": {"this_calculation": ["revPBE single point, 9 runs (spin-polarised): from 5 s (5 atoms, 144 k-points) to 16 s (10 atoms, 588 k-points) on 4 vCPUs (AMD EPYC), summing to 71 s.", "revPBE single point, 5 runs (spin-polarised, light settings): from 7 s (10 atoms, 250 k-points) to 15 s (20 atoms, 144 k-points) on 16 vCPUs, summing to 53 s.", "revPBE relaxation (5 atoms, 450 k-points, spin-polarised, 5 steps): 11 s on 4 vCPUs (AMD EPYC).", "revPBE single point with band energies, 2 runs (5 atoms, 1,176 k-points, spin-polarised): 10 s (bands at 258 k-points) and 11 s (bands at 916 k-points) on 16 vCPUs (AMD EPYC).", "revPBE single point with band energies (5 atoms, 1,176 k-points, bands at 26 k-points, spin-polarised): 12 s on 4 vCPUs (AMD EPYC).", "Together these used 26 vCPU-minutes."]}}